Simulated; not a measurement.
{"material": "amorphous SiO₂/largely crystalline HfO₂ with an oxide layer of 75% Li and 25% Ca", "family": "dipole layers between amorphous silica and largely crystalline hafnia", "design": {"dopant": "Li", "codopant": "Ca", "share": 25}, "added_cations_1e14_per_cm2": {"Ca": 1.81, "Li": 5.44}, "method": "Learned potentials made this structure. NEP89 quenched the two films, and PET-MAD relaxed them, and then, with every mass set to 25 u, melted the middle of the stack at 5000 K, held it at 3200 K for 4.5 ps, cooled it to 1400 K in 9 ps and then to 100 K, and relaxed it. r²SCAN at 500 eV (PAW, Γ point, dipole correction) then relaxed it for up to 12 steps, towards 0.12 eV/Å. Atoms tagged 0 stayed where the potentials put them, and those tagged 2 moved as one body. The undoped stacks' and crystalline oxides' values were calculated beforehand in the DFT code, with the same PAW files. A threshold shift is the vacuum step of a blank, which is the same stack with a layer of HfO₂, less this stack's.", "check_against_measurements": "This method missed its check: for six elements, differences between mean shifts were 0.32 V off, where 0.25 was allowed and predicting no change gives 0.44. That supports a large change's direction, and not its size. The other quantities are unchecked. No measured shift was compared for Ca. No measured shift was compared for Li.", "limits": "There is no silicon channel, gate metal or fixed charge, and the layer was put at the interface by hand. The potentials have no explicit long-range electrostatics. PET-MAD's energies favour large dipoles more than r²SCAN's do, so it probably exaggerates differences between layers. The slab's free faces can set its gap. The melt's height is fixed by an assumed volume for each oxide, which the added thickness mostly repeats.", "note": "This is one small glass. Its step scatters from glass to glass by 0.6 to 1.2 V, depending on the layer, so only the mean of many is a prediction. A state's shares are as the DFT code divides it among the atoms, and another division would give other shares.", "zero_of_the_shifts": "The blank only adds HfO₂ to HfO₂, which should shift nothing, yet its vacuum step lies 0.26 ± 0.05 V from that of the stack with no layer, for an unknown cause. So the zero of these shifts is unsure by about that much, and those from the blank were mostly more negative than the measured ones.", "threshold_shift_of_all_cells_V": {"mean": -0.872, "standard_error": 0.086, "cells": 127, "mean_from_the_stack_with_no_layer": -0.613}, "r2SCAN": {"vacuum_step_hafnia_less_silica_eV": -0.471, "slab_gap_eV": 4.347, "highest_filled_state_shares": {"O": 0.93, "Si": 0.04, "Hf": 0.01, "Li": 0.02, "Ca": 0.01}, "lowest_empty_state_shares": {"O": 0.39, "Si": 0.0, "Hf": 0.6, "Li": 0.0, "Ca": 0.0}, "threshold_shift_V": -1.453, "largest_force_left_eV_per_angstrom": 0.108, "dopants": {"Ca": {"effective_coordination_number": 4.69, "oxygen_bond_angstrom": 2.296, "share_of_its_oxygens_on_Si": 1.0, "share_of_its_oxygens_on_Hf": 0.4}, "Li": {"effective_coordination_number": 3.13, "oxygen_bond_angstrom": 1.932, "share_of_its_oxygens_on_Si": 0.67, "share_of_its_oxygens_on_Hf": 0.61}}, "Si_O_Si_bridges": 37, "oxygens_on_one_Si": 22, "O_O_bonds": 0}, "structure_from_the_learned_potentials": {"cell_angstrom": [10.5, 10.5, 28.0], "elements": "O O O O O Si O Si O O O O Si O Si O Si O Si O O O O Si O Si Si Si O Si O O O Si O Si Si O Si Si O O Si O O Si O Si O O O O O O O Si Si O O O O Si O O O O O O Si O O Si O O O O Hf O Hf Hf Hf Hf O O O O O O O Hf O O O O O O Hf O Hf Hf O O O O O O Hf O O O O Hf O Hf O O O Hf O Hf O O O O Hf O O O O O Hf Hf Hf O O Hf Hf O O Hf O Hf Hf Hf Li O Li Li Ca Li Li Li O O O O Ca", "tags": "1110100010101001100111111110100100011111110100100011001110100000010000101121112222212122212111212212111121221121212122222211221222121111121121121111111111111", "positions_angstrom": [[3.913, 1.914, 10.158], [2.309, 7.57, 9.814], [6.123, 8.108, 11.685], [7.817, 4.798, 8.133], [10.333, 2.729, 11.916], [1.522, 1.25, 6.382], [5.402, 3.393, 7.876], [4.64, 0.647, 6.513], [7.748, 9.956, 14.699], [2.52, 8.545, 5.562], [4.095, 4.433, 9.986], [1.077, 5.396, 6.863], [4.452, 0.516, 9.579], [9.558, 6.74, 8.094], [8.636, 4.002, 6.977], [9.705, 1.132, 9.802], [1.261, 10.02, 12.92], [3.071, 0.876, 6.268], [10.462, 2.067, 8.736], [3.545, 8.751, 11.815], [1.38, 3.038, 17.093], [7.824, 7.086, 9.791], [6.464, 3.328, 18.014], [7.894, 4.32, 11.38], [1.016, 0.504, 11.638], [2.817, 3.456, 16.302], [5.007, 9.261, 11.902], [1.106, 8.886, 6.28], [6.134, 1.567, 14.654], [4.436, 5.568, 5.881], [0.708, 10.421, 5.819], [0.916, 3.043, 9.677], [4.964, 9.688, 5.88], [10.241, 6.297, 6.675], [1.336, 2.779, 5.777], [1.305, 5.805, 15.218], [6.934, 0.514, 15.606], [0.95, 5.289, 11.255], [3.973, 3.231, 11.16], [9.974, 1.195, 11.448], [0.209, 10.381, 14.16], [9.081, 4.915, 10.311], [2.011, 4.146, 6.409], [2.392, 4.594, 15.188], [1.316, 8.785, 7.906], [4.153, 4.334, 8.361], [2.448, 3.254, 11.747], [5.995, 3.208, 6.352], [0.04, 7.7, 5.897], [4.352, 5.691, 7.502], [7.503, 2.859, 11.01], [5.241, 10.16, 13.228], [7.597, 3.036, 6.246], [9.241, 5.176, 6.008], [3.025, 10.223, 9.448], [0.972, 3.688, 11.196], [7.31, 7.085, 11.359], [9.753, 3.099, 7.718], [8.504, 7.489, 12.425], [5.626, 4.54, 5.487], [3.855, 8.33, 7.801], [4.02, 8.399, 6.171], [4.667, 7.1, 5.435], [5.421, 1.825, 5.748], [1.115, 1.322, 7.927], [5.44, 10.352, 10.662], [2.792, 3.655, 7.762], [5.012, 0.698, 8.098], [2.661, 8.774, 8.823], [3.067, 4.83, 5.367], [4.984, 3.04, 12.348], [8.626, 5.834, 9.063], [5.701, 5.764, 18.918], [2.187, 5.652, 18.982], [2.299, 2.014, 22.632], [8.235, 5.95, 16.383], [4.112, 10.098, 18.199], [3.135, 9.982, 16.355], [7.548, 8.411, 22.205], [2.297, 5.825, 21.109], [0.548, 8.412, 22.207], [0.549, 3.161, 22.207], [7.549, 6.938, 20.817], [9.41, 3.151, 18.137], [0.548, 9.663, 20.622], [2.012, 7.244, 14.993], [0.549, 1.69, 20.817], [5.799, 7.266, 22.631], [0.549, 4.413, 20.624], [4.217, 0.457, 14.874], [9.296, 9.705, 22.578], [2.571, 10.112, 13.876], [2.294, 0.175, 18.948], [6.78, 5.539, 11.472], [9.297, 2.014, 22.63], [9.341, 0.692, 18.999], [4.049, 8.411, 22.208], [7.547, 1.689, 20.816], [6.466, 5.043, 16.912], [5.798, 5.825, 21.109], [7.983, 1.172, 16.701], [5.6, 10.377, 16.364], [4.989, 6.197, 16.414], [5.849, 0.677, 18.956], [2.298, 7.265, 22.633], [4.226, 8.228, 18.283], [5.797, 0.576, 21.106], [9.298, 7.264, 22.632], [6.824, 4.202, 15.146], [8.61, 4.539, 12.818], [4.046, 4.411, 20.626], [10.091, 1.965, 16.69], [7.548, 9.662, 20.621], [0.334, 9.78, 18.565], [4.046, 9.661, 20.624], [1.043, 8.245, 17.441], [2.296, 9.706, 22.581], [2.297, 0.576, 21.107], [0.548, 6.939, 20.818], [9.298, 0.576, 21.106], [5.798, 2.015, 22.631], [5.797, 4.457, 22.583], [9.618, 2.911, 15.097], [0.445, 0.176, 16.747], [7.548, 3.161, 22.207], [4.048, 1.689, 20.818], [9.878, 8.197, 15.346], [4.048, 6.938, 20.821], [7.546, 4.412, 20.624], [2.295, 4.456, 22.584], [3.986, 6.29, 18.11], [9.298, 5.825, 21.108], [8.764, 4.609, 14.734], [9.138, 8.595, 18.377], [9.595, 5.877, 18.877], [0.499, 4.544, 18.506], [1.376, 9.133, 15.592], [9.298, 4.454, 22.58], [3.477, 2.228, 15.466], [7.536, 1.848, 18.593], [5.798, 9.707, 22.58], [9.684, 7.176, 17.169], [9.158, 9.065, 13.628], [4.048, 3.16, 22.208], [9.955, 5.953, 12.379], [3.792, 4.079, 17.42], [5.435, 3.346, 14.19], [7.599, 8.351, 19.309], [2.281, 7.073, 12.007], [2.078, 1.255, 10.207], [4.704, 3.518, 18.985], [1.255, 6.138, 9.501], [0.065, 5.608, 14.202], [8.898, 0.294, 12.224], [0.581, 5.648, 16.712], [0.642, 8.554, 12.607], [6.682, 1.348, 12.345]]}, "structure_after_r2SCAN": {"cell_angstrom": [10.5, 10.5, 28.0], "elements": "O O O O O Si O Si O O O O Si O Si O Si O Si O O O O Si O Si Si Si O Si O O O Si O Si Si O Si Si O O Si O O Si O Si O O O O O O O Si Si O O O O Si O O O O O O Si O O Si O O O O Hf O Hf Hf Hf Hf O O O O O O O Hf O O O O O O Hf O Hf Hf O O O O O O Hf O O O O Hf O Hf O O O Hf O Hf O O O O Hf O O O O O Hf Hf Hf O O Hf Hf O O Hf O Hf Hf Hf Li O Li Li Ca Li Li Li O O O O Ca", "tags": "1110100010101001100111111110100100011111110100100011001110100000010000101121112222212122212111212212111121221121212122222211221222121111121121121111111111111", "positions_angstrom": [[3.96, 1.893, 10.165], [2.338, 7.573, 9.819], [6.133, 8.043, 11.67], [7.817, 4.798, 8.133], [10.414, 2.712, 11.915], [1.522, 1.25, 6.382], [5.402, 3.393, 7.876], [4.64, 0.647, 6.513], [7.954, 9.949, 14.704], [2.52, 8.545, 5.562], [4.128, 4.419, 9.983], [1.077, 5.396, 6.863], [4.471, 0.492, 9.576], [9.558, 6.74, 8.094], [8.636, 4.002, 6.977], [9.698, 1.139, 9.791], [1.43, 10.066, 12.82], [3.071, 0.876, 6.268], [10.462, 2.067, 8.736], [3.582, 8.818, 11.795], [1.684, 3.113, 16.999], [7.812, 7.066, 9.788], [6.77, 3.416, 17.934], [8.042, 4.344, 11.415], [1.1, 0.514, 11.525], [3.106, 3.537, 16.197], [5.075, 9.245, 11.872], [1.106, 8.886, 6.28], [6.382, 1.585, 14.542], [4.436, 5.568, 5.881], [0.708, 10.421, 5.819], [0.945, 3.028, 9.669], [4.964, 9.688, 5.88], [10.241, 6.297, 6.675], [1.336, 2.779, 5.777], [1.591, 5.866, 15.105], [7.183, 0.584, 15.547], [1.036, 5.277, 11.228], [4.03, 3.215, 11.157], [10.051, 1.193, 11.42], [0.372, 10.432, 14.056], [9.161, 4.937, 10.28], [2.011, 4.146, 6.409], [2.683, 4.66, 15.068], [1.316, 8.785, 7.906], [4.153, 4.334, 8.361], [2.51, 3.235, 11.743], [5.995, 3.208, 6.352], [0.04, 7.7, 5.897], [4.352, 5.691, 7.502], [7.656, 2.881, 11.05], [5.401, 10.139, 13.175], [7.597, 3.036, 6.246], [9.241, 5.176, 6.008], [3.035, 10.226, 9.432], [1.04, 3.677, 11.19], [7.375, 7.081, 11.375], [9.753, 3.099, 7.718], [8.596, 7.537, 12.377], [5.626, 4.54, 5.487], [3.855, 8.33, 7.801], [4.02, 8.399, 6.171], [4.667, 7.1, 5.435], [5.421, 1.825, 5.748], [1.115, 1.322, 7.927], [5.496, 10.309, 10.609], [2.792, 3.655, 7.762], [5.012, 0.698, 8.098], [2.661, 8.774, 8.823], [3.067, 4.83, 5.367], [5.076, 3.025, 12.315], [8.626, 5.834, 9.063], [6.054, 5.871, 18.793], [2.529, 5.746, 18.867], [2.668, 2.092, 22.511], [8.543, 6.011, 16.311], [4.464, 10.184, 18.094], [3.42, 9.995, 16.241], [7.917, 8.489, 22.084], [2.666, 5.903, 20.989], [0.917, 8.49, 22.087], [0.918, 3.239, 22.086], [7.918, 7.016, 20.696], [9.722, 3.256, 18.04], [0.916, 9.741, 20.502], [2.287, 7.303, 14.822], [0.918, 1.768, 20.696], [6.168, 7.344, 22.51], [0.918, 4.491, 20.504], [4.432, 0.51, 14.795], [9.665, 9.783, 22.458], [2.735, 10.264, 13.78], [2.644, 0.267, 18.828], [6.893, 5.522, 11.538], [9.666, 2.092, 22.51], [9.728, 0.803, 18.846], [4.418, 8.489, 22.087], [7.916, 1.766, 20.696], [6.766, 5.125, 16.819], [6.166, 5.903, 20.988], [8.253, 1.269, 16.602], [5.846, 10.489, 16.32], [5.286, 6.274, 16.305], [6.201, 0.766, 18.853], [2.667, 7.342, 22.512], [4.587, 8.32, 18.166], [6.166, 0.654, 20.986], [9.667, 7.342, 22.512], [7.132, 4.224, 15.086], [8.839, 4.619, 12.79], [4.415, 4.489, 20.505], [10.393, 2.017, 16.632], [7.916, 9.74, 20.5], [0.693, 9.856, 18.447], [4.415, 9.739, 20.503], [1.365, 8.306, 17.322], [2.664, 9.784, 22.46], [2.666, 0.654, 20.987], [0.917, 7.017, 20.697], [9.667, 0.654, 20.985], [6.167, 2.093, 22.511], [6.166, 4.535, 22.462], [9.942, 2.974, 15.042], [0.785, 0.245, 16.623], [7.917, 3.238, 22.087], [4.417, 1.767, 20.697], [10.144, 8.244, 15.275], [4.417, 7.015, 20.7], [7.915, 4.49, 20.503], [2.664, 4.534, 22.463], [4.321, 6.39, 18.01], [9.667, 5.903, 20.988], [9.061, 4.655, 14.701], [9.481, 8.68, 18.3], [9.95, 5.952, 18.782], [0.847, 4.619, 18.399], [1.64, 9.193, 15.467], [9.666, 4.532, 22.46], [3.756, 2.3, 15.375], [7.871, 1.969, 18.506], [6.167, 9.784, 22.46], [9.999, 7.25, 17.099], [9.34, 9.085, 13.595], [4.417, 3.238, 22.088], [10.101, 6.028, 12.34], [4.094, 4.15, 17.306], [5.687, 3.386, 14.141], [7.923, 8.428, 19.205], [2.414, 7.052, 12.023], [2.112, 1.303, 10.094], [5.011, 3.56, 18.853], [1.208, 6.196, 9.543], [0.343, 5.665, 14.101], [8.989, 0.281, 12.195], [0.902, 5.729, 16.607], [0.81, 8.585, 12.555], [6.787, 1.317, 12.252]]}, "run_times": ["melt and quench of 2 cells with the learned potential PET-MAD, 64 runs (157 atoms): 1,968 to 5,883 s each on 4 vCPUs (AMD EPYC, Intel Xeon).", "r²SCAN relaxation, 127 runs (157 atoms): 94 to 970 s each on 16 vCPUs (AMD EPYC, Intel Xeon).", "HSE06 single point, 4 runs (157 atoms): 369 to 795 s each on 16 vCPUs (AMD EPYC, Intel Xeon)."]}